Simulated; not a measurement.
{"material": "amorphous Si₇₇K₂₃ oxide", "family": "silicate glasses and oxynitrides", "design": {"base": "Si", "second": "K", "second_percent": 23, "third": null, "third_percent": 0, "fourth": null, "fourth_percent": 0, "nitrogen": 0}, "nominal_atomic_percent": {"K": 8.66, "O": 62.34, "Si": 29.0}, "method": "One cell of this glass, which learned potentials quenched from the melt and DFT then relaxed. One cell's values scatter about the glass's. Springs kept the hot anions from pairing. So fast a quench leaves more disorder than a real glass has, and the composition may really crystallise or unmix. VASP then calculated the cells in r²SCAN+rVV10 at one k-point, without spin. A cell counts as relaxed if no force is over 0.15 eV/Å. A learned potential proposes how the ions follow a strain or a field, and directions in which it slides are pinned. That can leave one cell's modulus a fifth too high. The moduli are Voigt's averages, an upper bound. Neighbours are counted within 1.32 times the cation's usual distance to its three nearest anions, and their means are over the cations. The mean bond length averages each kind of bond's median. The formation energy is from the elements' crystals and molecules, whose runs had their own cutoff and k-meshes, with no correction. The electrons' responses are plain r²SCAN's. The spectrum is of independent electrons on a finer mesh, with the empty bands raised by HSE06's shift. Tauc's line is fitted where α is 30,000 to 200,000 per cm, and no gap is given where it ends well below the cells' lowest transitions. The index is at 633 nm, from ε∞ in a finite field, with that spectrum's dispersion.", "check_against_measurements": {"summary": "Against measurements on dense films and bulk glasses of oxides and oxynitrides, this method's mean error, and its root-mean-square error in a change, were: density 1% low and 5% (45 cases); Young's modulus 18% low and 21% (29 cases); index 1% high and 3% (34 cases); dielectric constant κ 3% low and 37% (76 cases); Tauc gap 13% low and 23% (31 cases, and 1 with no value). Over amorphous materials of all sorts, they were 1% high and 2% for 50 bond lengths, and 1% high and 13% for 53 coordination numbers. No formation energy or thermal conductivity was compared.", "properties": {"density": {"bar": "met", "least_change_taken_as_resolved": "12%"}, "Young's modulus": {"bar": "missed, with an error in a change of 21% (23% among films), against a bar of 11% and 64% for predicting no change", "least_change_taken_as_resolved": "26%"}, "refractive index": {"bar": "missed, with an error in a change of 4.1% among films, against a bar of 3.5% and 19% for predicting no change", "least_change_taken_as_resolved": "7%"}, "dielectric constant κ": {"bar": "missed, with an error in a change of 37% (45% among films), against a bar of 15% and 90% for predicting no change", "least_change_taken_as_resolved": "57%"}, "Tauc gap": {"bar": "missed, with an error in a change of 23%, against a bar of 9% and 39% for predicting no change", "least_change_taken_as_resolved": "26%"}, "mean bond length": {"bar": "missed, with an error in a change of 2.7% among films, against a bar of 2% and 22% for predicting no change", "least_change_taken_as_resolved": "4%"}, "mean coordination number": {"bar": "missed, with an error in a change of 13% (15% among films), against a bar of 10% and 69% for predicting no change", "least_change_taken_as_resolved": "17%"}}}, "atoms_in_the_cell": {"K": 8, "O": 62, "Si": 29}, "density_g_per_cm3": 2.138, "youngs_modulus_gpa": 41.579, "mean_coordination": 4.432, "mean_bond_length_angstrom": 1.997, "formation_energy_ev_per_atom": -2.868, "bulk_modulus_gpa": 25.031, "shear_modulus_gpa": 16.997, "failures": [], "structure_from_the_learned_potential": {"cubic_cell_side_angstrom": 11.844, "positions_angstrom": {"K": [[6.352, 5.147, 2.97], [3.775, 2.917, 7.196], [3.065, 2.263, 2.969], [1.083, 8.929, 4.524], [6.093, 0.339, 1.564], [0.398, 4.629, 3.617], [5.939, 8.891, 8.919], [8.742, 6.701, 6.027]], "O": [[2.883, 4.653, 10.937], [9.295, 8.069, 1.05], [3.124, 9.145, 9.849], [9.437, 10.938, 6.53], [11.329, 4.299, 7.155], [4.824, 9.101, 11.776], [0.033, 8.204, 1.498], [3.388, 10.353, 5.384], [9.186, 0.757, 0.295], [9.121, 2.852, 7.331], [5.794, 9.652, 4.478], [3.766, 7.14, 7.959], [10.55, 9.377, 8.295], [7.047, 3.308, 9.189], [2.782, 1.518, 9.904], [1.519, 3.354, 8.554], [3.745, 9.007, 3.221], [7.126, 7.278, 3.903], [4.584, 5.288, 6.325], [2.098, 0.768, 6.222], [10.19, 11.032, 10.287], [8.901, 1.636, 9.652], [6.86, 10.54, 7.059], [2.601, 4.696, 1.821], [7.26, 0.248, 5.322], [11.396, 4.614, 9.75], [4.064, 6.381, 4.037], [11.389, 1.803, 6.23], [2.136, 7.362, 2.495], [4.373, 11.665, 3.303], [5.31, 1.559, 10.32], [0.317, 2.235, 10.641], [6.972, 1.3, 7.721], [10.044, 3.798, 4.943], [0.124, 10.972, 6.584], [4.563, 4.918, 8.885], [2.26, 9.231, 0.497], [4.727, 7.084, 1.668], [2.263, 6.616, 5.883], [2.925, 10.82, 7.925], [6.898, 7.707, 0.241], [5.466, 4.124, 11.183], [8.104, 10.153, 11.785], [6.421, 6.664, 7.795], [10.491, 10.377, 0.949], [4.733, 0.429, 6.636], [3.837, 1.752, 0.652], [2.724, 4.13, 4.89], [0.463, 4.35, 0.357], [9.956, 3.251, 11.552], [10.796, 8.663, 5.779], [0.818, 10.226, 9.561], [1.304, 5.95, 8.242], [1.689, 6.639, 0.066], [8.241, 9.545, 4.742], [0.658, 0.902, 8.427], [7.409, 2.516, 11.667], [10.98, 8.638, 10.869], [7.245, 9.411, 2.281], [1.627, 8.514, 7.705], [3.728, 11.323, 11.177], [4.768, 6.607, 10.925]], "Si": [[3.274, 11.499, 6.5], [2.228, 7.025, 7.459], [6.251, 2.869, 10.558], [8.069, 2.294, 8.396], [10.699, 9.888, 6.726], [7.864, 8.828, 0.916], [11.103, 9.808, 9.721], [3.866, 1.133, 11.08], [3.356, 5.51, 5.243], [11.451, 3.643, 11.049], [3.415, 9.766, 11.32], [6.349, 0.234, 6.701], [1.559, 7.868, 1.069], [10.423, 3.181, 6.318], [1.334, 1.972, 9.416], [4.369, 10.288, 4.022], [4.365, 5.086, 10.48], [8.025, 10.696, 5.825], [9.475, 11.08, 11.734], [8.906, 2.069, 11.22], [3.708, 7.434, 2.893], [0.533, 0.682, 6.828], [2.093, 9.685, 8.722], [7.058, 8.831, 3.845], [5.001, 6.044, 7.724], [0.452, 4.588, 8.393], [5.283, 7.585, 0.242], [1.985, 5.032, 0.437], [10.68, 8.784, 0.623]]}}, "structure_relaxed_by_dft": {"cubic_cell_side_angstrom": 11.807, "positions_angstrom": {"K": [[6.246, 5.08, 2.848], [3.77, 2.906, 7.174], [3.022, 2.239, 2.958], [1.102, 8.936, 4.502], [6.076, 0.268, 1.517], [0.375, 4.642, 3.589], [5.938, 8.869, 8.907], [8.745, 6.618, 5.974]], "O": [[2.855, 4.623, 10.877], [9.253, 8.031, 1.056], [3.118, 9.116, 9.832], [9.418, 10.896, 6.493], [11.282, 4.312, 7.136], [4.808, 9.094, 11.76], [0.02, 8.147, 1.492], [3.375, 10.306, 5.38], [9.164, 0.758, 0.312], [9.095, 2.857, 7.308], [5.764, 9.581, 4.488], [3.762, 7.124, 7.933], [10.529, 9.336, 8.254], [7.03, 3.316, 9.17], [2.778, 1.528, 9.874], [1.502, 3.35, 8.525], [3.724, 8.976, 3.2], [7.085, 7.211, 3.86], [4.568, 5.268, 6.302], [2.097, 0.775, 6.201], [10.147, 10.998, 10.246], [8.892, 1.655, 9.642], [6.849, 10.497, 7.038], [2.675, 4.705, 1.807], [7.246, 0.247, 5.299], [11.365, 4.618, 9.744], [4.058, 6.347, 4.024], [11.357, 1.81, 6.212], [2.116, 7.326, 2.499], [4.373, 11.63, 3.31], [5.303, 1.552, 10.276], [0.313, 2.238, 10.626], [6.97, 1.288, 7.711], [10.002, 3.796, 4.914], [0.134, 10.937, 6.555], [4.552, 4.893, 8.846], [2.236, 9.214, 0.512], [4.708, 7.061, 1.655], [2.259, 6.609, 5.858], [2.931, 10.804, 7.92], [6.871, 7.674, 0.211], [5.444, 4.124, 11.16], [8.069, 10.122, 11.751], [6.42, 6.644, 7.774], [10.461, 10.336, 0.945], [4.73, 0.426, 6.614], [3.863, 1.788, 0.656], [2.686, 4.107, 4.891], [0.481, 4.344, 0.394], [9.927, 3.264, 11.56], [10.778, 8.62, 5.736], [0.817, 10.208, 9.544], [1.295, 5.954, 8.221], [1.706, 6.622, 0.053], [8.211, 9.489, 4.715], [0.654, 0.894, 8.41], [7.381, 2.517, 11.651], [10.937, 8.601, 10.827], [7.188, 9.371, 2.271], [1.626, 8.511, 7.673], [3.693, 11.308, 11.165], [4.722, 6.599, 10.873]], "Si": [[3.269, 11.465, 6.485], [2.223, 7.019, 7.433], [6.231, 2.868, 10.535], [8.054, 2.299, 8.382], [10.677, 9.846, 6.687], [7.824, 8.79, 0.909], [11.066, 9.776, 9.683], [3.86, 1.15, 11.052], [3.338, 5.487, 5.226], [11.421, 3.649, 11.047], [3.395, 9.75, 11.302], [6.345, 0.23, 6.686], [1.55, 7.838, 1.071], [10.39, 3.187, 6.292], [1.324, 1.973, 9.396], [4.355, 10.242, 4.018], [4.339, 5.069, 10.438], [8.004, 10.647, 5.793], [9.443, 11.047, 11.698], [8.884, 2.079, 11.215], [3.693, 7.399, 2.884], [0.533, 0.685, 6.807], [2.092, 9.668, 8.706], [7.022, 8.766, 3.83], [4.996, 6.027, 7.696], [0.444, 4.593, 8.375], [5.255, 7.566, 0.229], [2.006, 5.016, 0.438], [10.638, 8.74, 0.618]]}}, "run_times": ["melt and quench on the learned potential PET-MAD-S 1.6 (with VASP's single points, to correct its pressure), 6 runs (99 to 102 atoms): 3,376 to 7,270 s each on 4 vCPUs (AMD EPYC, Intel Xeon).", "r²SCAN+rVV10 relaxation in VASP, 6 runs (99 to 102 atoms): 261 to 1,187 s each on 16 vCPUs (AMD EPYC, Intel Xeon).", "r²SCAN response to a field in VASP, 4 runs (99 to 102 atoms): 767 to 3,184 s each on 16 vCPUs (AMD EPYC, Intel Xeon).", "r²SCAN+rVV10 force constants in VASP, 4 runs (99 to 102 atoms): 482 to 927 s each on 16 vCPUs (AMD EPYC, Intel Xeon).", "r²SCAN+rVV10 elastic constants in VASP, 6 runs (99 to 102 atoms): 742 to 1,034 s each on 16 vCPUs (AMD EPYC, Intel Xeon).", "HSE06 levels in VASP, 4 runs (99 to 102 atoms): 135 to 214 s each on 16 vCPUs (AMD EPYC, Intel Xeon).", "r²SCAN optical spectrum in VASP, 4 runs (99 to 102 atoms): 458 to 575 s each on 16 vCPUs (AMD EPYC, Intel Xeon).", "r²SCAN response to a field in VASP (again, by damped steps, as the Born charges had missed their sum rule) (102 atoms): 1,665 s on 16 vCPUs (Intel Xeon)."]}